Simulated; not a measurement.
{"formula": "SrSnS3", "space_group": "Pnma", "property": "point defect", "of": {"defect": "Sb on Sn's site"}, "method": {"name": "HSE06 supercell at one k-point, with the atoms held where r²SCAN left them after a search in PBEsol, and corrected for its size", "program": "VASP 6.6.1, with our DFT code for the band gap and the permittivities, and pydefect 0.10.1 for the correction"}, "notes": ["Charges from +1 to −1 were calculated, in a supercell of 80 atoms whose images lie 11.4 Å apart. There, at one mean-value k-point, away from Γ, VASP relaxed eleven defect structures with PBEsol, and then, with r²SCAN, the best at each charge that the defect held. A relaxation stops, often at its first step in the second functional, once it is predicted to gain under 4 meV more in the first or 8 meV in the second, and that gain is counted. One that runs out of steps may have up to 50 meV left. The size correction (after Kumagai and Oba) uses a static permittivity of 14 to 20 by axis.", "VASP then ran HSE06 on four of the defect's structures and on the perfect cell, with the atoms held. Those are the states that were stable in r²SCAN or might become so, and the hybrid hasn't tested any other charge. The valence-band top is the perfect cell's highest level, moved by r²SCAN's step from its k-point to the true top, and the gap of 1.6 eV is HSE06's by our DFT code. These values leave out spin–orbit coupling, which hardly changes the ground state's gap.", "Only the nearest neighbours are listed, so longer bonds may be left out.", "The remaining notes are on the crystal's structure and ground state.", "The gap in r²SCAN is typically 20 to 30% too narrow, by our tests."], "caution": "Some of these results are doubtful; see the notes after them.", "values": {"host_band_gap_eV": 1.61, "stable_charges": [1, 0, -1], "transition_levels": [{"charges": "+1/0", "above_valence_band_eV": 0.99, "below_conduction_band_eV": 0.62}, {"charges": "0/-1", "above_valence_band_eV": 1.07, "below_conduction_band_eV": 0.54}]}, "structure": {"cell": {"a": 8.336, "b": 3.888, "c": 14.179}, "sites": [["Sr", "4c", 0.0754, 0.25, 0.1769], ["Sn", "4c", 0.3278, 0.25, 0.9422], ["S", "4c", 0.2039, 0.25, 0.785], ["S", "4c", 0.3472, 0.25, 0.5047], ["S", "4c", 0.4737, 0.25, 0.1043]], "relaxed_in": "r²SCAN", "starting_structure": "a calculated one from the Materials Project"}, "ground_state": {"method": "r²SCAN", "program": "our DFT code", "energy_above_hull_meV_per_atom": 4, "magnetic_order": "none"}, "notes_on_the_results": {"notes": ["As the Fermi level rises through the gap, the defect's charge goes from +1 to 0, then −1. (+1/0) lies 0.99 eV above the valence-band top and 0.62 eV below the conduction-band bottom. (0/−1) lies 1.07 eV above the valence-band top and 0.54 eV below the conduction-band bottom.", "Counting from the valence-band top, the study from r²SCAN's energies, in the same gap, has (+1/0) at 0.81 eV; (0/−1) unsettled at 1.27 eV. That study's energy at a charge of 0 isn't plain r²SCAN's, whose self-interaction tends to spread a carrier. The trapped electron's energy is taken from its orbital, as calculated in the same structure without that carrier. Not all of that study's levels are settled.", "At a charge of +1, it has 6 S at 2.44 to 2.61 Å, where Sn had 6 S at 2.46 to 2.64 Å. At a charge of 0, with one unpaired electron and 77% of the atoms' spin on one Sb and five S, it has 6 S at 2.47 to 2.69 Å, where Sn had 6 S at 2.46 to 2.64 Å. At a charge of −1, it has 6 S at 2.53 to 2.84 Å, where Sn had 6 S at 2.46 to 2.64 Å.", "With self-interaction taken out, the study in r²SCAN traps an electron 0.80 eV from the conduction-band bottom, at a charge of 0. Methods can differ by half an eV or more on such a carrier, even on one structure.", "The charge 0 is stable by only 0.04 eV, which is within this method's error, so it may not be stable at all."], "on_the_method": {"known_error": "Twenty donors' levels were 0.13 eV from measured ones on average, but the eight deeper than 0.1 eV were 0.3 off and the worst 1.2."}}, "run_times": {"this_property": ["Our DFT code, r²SCAN single point (20 atoms, 24 k-points): 17 s on 4 vCPUs (AMD EPYC).", "Our DFT code, HSE06 single point with band energies (20 atoms, 32 k-points, bands at 4 k-points): 2.6 min on 32 vCPUs (AMD EPYC).", "Our DFT code, r²SCAN single point with band energies (20 atoms, 42 k-points, bands at 4 k-points): 23 s on 4 vCPUs (AMD EPYC).", "Our DFT code, r²SCAN DFPT Γ-point phonons, permittivity and Born charges with their ground state (20 atoms, 60 k-points, further k-points of its own for the field's response): 1.7 min on 16 vCPUs (AMD EPYC).", "pydefect, finite-size charge corrections, 18 runs: 2 to 4 s each on 4 vCPUs (AMD EPYC), summing to 45 s.", "Its runs, timed or not, include those on the perfect crystal, and the semilocal search for the defect's structures."]}}